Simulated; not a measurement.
{"formula": "PdAuZn2", "space_group": "P4/mmm", "property": "orbital make-up of the electronic states", "method": {"name": "r²SCAN, with Löwdin's projections of the states", "program": "our DFT code", "known_error": "In our tests on 61 crystals, our DFT code and VASP agreed within 0.05 eV on a centre and 1 point on a share nine times in ten, but another choice of orbitals often changes a share by 10 to 60% of itself, and typically moves a centre by 0.1 eV, or by 0.3 for an early metal's d and 0.7 for a metal's p."}, "notes": ["Our DFT code projects the states on free atoms' orbitals, made orthogonal by Löwdin's method, and our own script averages over energy, so counts and shares are approximate.", "A shell's centre is the mean energy of the middle 80% of its filled states, over all its element's atoms, and its marks are the means around their 10% and 90% points. Its count includes its share of the bonds, so a formally empty shell has one too.", "In our tests against measurement (in arXiv:1505.05245 and arXiv:2007.11150), r²SCAN put the d states of Zn and Cd 1.6 to 3.2 eV too high.", "Energies are from the Fermi level, and states are counted down to −12 eV, or −17 for Zn 3d. A shell may have gaps between its marks, so its centre is a mean and needn't be a level. Weight in a distant band can pull a mark far out, and the centre too.", "Densities of states are of both spins, and are converged to about 5%, except beside narrow peaks and in dips. Those at the Fermi level are averaged over about 0.1 eV, so beside a steep edge they take in its tail.", "These states are calculated without spin–orbit coupling, which would split Au 5d."], "caution": "Some of these results are doubtful; see the notes after them.", "structure": {"cell": {"a": 3.121, "c": 6.069}, "sites": [["Pd", "1a", 0, 0, 0], ["Au", "1b", 0, 0, 0.5], ["Zn", "2h", 0.5, 0.5, 0.2363]], "relaxed_in": "r²SCAN", "starting_structure": "a calculated one from the Alexandria database"}, "values": {"filled_shells": {"Pd 4d": {"electrons_per_atom": 9.6, "centre_eV": -3.26, "lower_mark_eV": -5.5, "upper_mark_eV": -2.0}, "Au 5d": {"electrons_per_atom": 9.8, "centre_eV": -5.12, "lower_mark_eV": -7.2, "upper_mark_eV": -3.5}, "Zn 3d": {"electrons_per_atom": 10.0, "centre_eV": -7.68, "lower_mark_eV": -8.1, "upper_mark_eV": -6.7}}, "states_at_the_fermi_level_per_eV_per_atom": 0.28, "mean_states_per_eV_per_atom_in_ranges_from_the_fermi_level": {"−1.5 to 0 eV": 0.3, "−0.3 to 0 eV": 0.31, "0 to 0.3 eV": 0.28, "0 to 1.5 eV": 0.25}, "shares_at_the_fermi_level_percent": {"Pd 4d": 18, "Au 5d": 6, "Zn 3d": 1, "the rest": 75}, "states_at_the_fermi_level_per_eV_per_atom_of_its_element": {"Pd 4d": 0.2, "Au 5d": 0.065, "Zn 3d": 0.006}}, "ground_state": {"method": "r²SCAN", "program": "our DFT code", "energy_above_hull_meV_per_atom": 9, "magnetic_order": "none"}, "notes_on_the_results": {"notes": ["Within 1.5 eV of the Fermi level the density of states, per eV and atom and averaged over about 0.1 eV, is highest (0.35) at −0.75 eV. Within 1.5 eV of the Fermi level it is lowest (0.21) at −1.45 eV.", "The rest of the states lies in shells that aren't named, such as most elements' outer s, or in no orbital, as between the atoms. At the Fermi level it is so large that the named shells are a poor description. Most metals' empty p shells aren't projected on, so their neighbours' counts and shares take in part of that weight.", "The remaining notes are on the crystal's structure and ground state.", "Learned potentials relaxed some other structures of this formula and put them higher, and DFT didn't calculate them, so one may still be lower."]}, "run_times": {"this_property": ["Our DFT code, r²SCAN single point with density of states (4 atoms, 726 k-points, 4,851-point k-mesh for the density of states): 21 s on 4 vCPUs (AMD EPYC)."]}}